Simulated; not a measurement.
{"formula": "CaScAu4Al2", "space_group": "R-3m", "property": "orbital make-up of the electronic states", "method": {"name": "r²SCAN, with Löwdin's projections of the states", "program": "our DFT code", "known_error": "In our tests on 61 crystals, our DFT code and VASP agreed within 0.05 eV on a centre and 1 point on a share nine times in ten, but another choice of orbitals often changes a share by 10 to 60% of itself, and typically moves a centre by 0.1 eV, or by 0.3 for an early metal's d and 0.7 for a metal's p."}, "notes": ["Our DFT code projects the states on free atoms' orbitals, made orthogonal by Löwdin's method, and our own script averages over energy, so counts and shares are approximate.", "A shell's centre is the mean energy of the middle 80% of its filled states, over all its element's atoms, and its marks are the means around their 10% and 90% points. Its count includes its share of the bonds, so a formally empty shell has one too.", "Energies are from the Fermi level, and states are counted down to −12 eV, or −17 for Sc 3d and Al 3p. A shell may have gaps between its marks, so its centre is a mean and needn't be a level. Weight in a distant band can pull a mark far out, and the centre too.", "Densities of states are of both spins, and are converged to about 5%, except beside narrow peaks and in dips. Those at the Fermi level are averaged over about 0.1 eV, so beside a steep edge they take in its tail.", "The rest of the states lies in shells that aren't named, such as most elements' outer s, or in no orbital, as between the atoms. Most metals' empty p shells aren't projected on, so their neighbours' counts and shares take in part of that weight.", "The empty d shell of Ca is projected on for the shares, and not for the counts.", "The d shells of Ca and Sc are wide enough to take in part of the neighbours' states, so their weight in the filled states and at the Fermi level can be too high.", "These states are calculated without spin–orbit coupling, which would split Au 5d."], "structure": {"cell": {"a": 4.52, "c": 26.108}, "sites": [["Ca", "3a", 0, 0, 0], ["Sc", "3b", 0, 0, 0.5], ["Au", "6c", 0, 0, 0.1204], ["Au", "6c", 0, 0, 0.3951], ["Al", "6c", 0, 0, 0.241]], "relaxed_in": "r²SCAN", "starting_structure": "a calculated one from the Alexandria database"}, "values": {"filled_shells": {"Sc 3d": {"electrons_per_atom": 2.0, "centre_eV": -2.82, "lower_mark_eV": -6.7, "upper_mark_eV": -0.3}, "Au 5d": {"electrons_per_atom": 9.7, "centre_eV": -5.23, "lower_mark_eV": -6.5, "upper_mark_eV": -3.9}, "Al 3p": {"electrons_per_atom": 2.7, "centre_eV": -3.42, "lower_mark_eV": -7.0, "upper_mark_eV": -0.5}}, "states_at_the_fermi_level_per_eV_per_atom": 0.38, "mean_states_per_eV_per_atom_in_ranges_from_the_fermi_level": {"−1.5 to 0 eV": 0.39, "−0.3 to 0 eV": 0.39, "0 to 0.3 eV": 0.38, "0 to 1.5 eV": 0.39}, "shares_at_the_fermi_level_percent": {"Al 3p": 27, "Sc 3d": 26, "Ca 3d": 11, "Au 5d": 10, "the rest": 26}, "states_at_the_fermi_level_per_eV_per_atom_of_its_element": {"Ca 3d": 0.32, "Sc 3d": 0.79, "Au 5d": 0.076, "Al 3p": 0.41}}, "ground_state": {"method": "r²SCAN", "program": "our DFT code", "energy_above_hull_meV_per_atom": 84, "magnetic_order": "none"}, "notes_on_the_results": {"notes": ["Within 1.5 eV of the Fermi level the density of states, per eV and atom and averaged over about 0.1 eV, is highest (0.46) at +0.95 eV. Within 1.5 eV of the Fermi level it is lowest (0.28) at the lower end of that range."]}, "run_times": {"this_property": ["Our DFT code, r²SCAN single point with density of states, 2 runs (8 atoms, 9×9×9 k-mesh, 17×17×17 k-mesh for the density of states): 22 to 27 s each on 16 vCPUs (AMD EPYC).", "Of these, the runs added for the analysis of the shells (methods run: r²SCAN) used 7.2 vCPU-minutes.", "Of these, the runs added for the analysis of the Fermi level (methods run: r²SCAN) used 5.9 vCPU-minutes.", "A calculation may also rest on runs that weren't added for it."]}}